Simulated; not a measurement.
{"formula": "Rb2BeSe2", "space_group": "Ibam", "property": "refractive index and optical absorption", "method": {"name": "r²SCAN+rVV10 by independent particles, moved to HSE06's gap, without excitons, local fields, phonons or spin–orbit coupling", "program": "dft", "known_error": "In our tests on 54 crystals with direct gaps over 1.2 eV, it missed the refractive index measured below the gap by 3% on average, while Abbe numbers were about a quarter too high, and absorption near the edge was often only half the measured."}, "notes": ["The onsets share the error of HSE06's gap. In our tests on 150 semiconductors to which it gave 1 to 4 eV, HSE06 missed the measured gap by 0.3 eV on average, and was up to about 1 eV too narrow in ionic ones.", "The remaining notes are on the crystal's structure and ground state.", "The gap in r²SCAN+rVV10 is typically 20 to 30% too narrow, by our tests."], "caution": "The crystal's structure or ground state is in some doubt; see the notes after the results.", "structure": {"cell": {"a": 6.996, "b": 13.397, "c": 6.151}, "sites": [["Rb", "8j", 0.1671, 0.3536, 0], ["Be", "4a", 0, 0, 0.25], ["Se", "8j", 0.1672, 0.0933, 0]], "relaxed_in": "r²SCAN+rVV10", "starting_structure": "a calculated one, made by putting other elements into a structure from the Materials Project or the Crystallography Open Database and relaxing it with the learned potential PET-OMat"}, "values": {"refractive_index_at_long_wavelengths": 2.01, "electronic_permittivity": 4.04, "refractive_index_at_589_nm": 2.09, "refractive_index_at_589_nm_by_polarisation": {"along a": 2.06, "along b": 2.07, "along c": 2.13}, "birefringence_at_long_wavelengths": 0.064, "birefringence_at_589_nm": 0.072, "abbe_number": 18, "onset_of_direct_absorption_at_1_per_μm_eV": 3.82, "onset_above_band_gap_eV": 0.34, "onset_of_direct_absorption_at_10_per_μm_eV": 4.36, "direct_absorption_at_589_nm_per_μm": 0, "efficiency_of_an_ideal_solar_cell_0.5_μm_thick_by_direct_absorption_percent": 0.2}, "ground_state": {"method": "r²SCAN+rVV10", "program": "dft", "energy_above_hull_meV_per_atom": 0, "magnetic_order": "none"}, "notes_on_the_results": {"notes": ["Every transition is moved up by 0.49 eV, which makes the least direct gap 3.73 eV, as in HSE06. The band gap in HSE06 is 3.48 eV, and without phonons nothing is absorbed between the two.", "The transition across r²SCAN+rVV10's least direct gap, at Γ, is forbidden or nearly so: its Kane energy 2|p|²/m is under 0.01 eV. The first transition at that point whose mean Kane energy is 1 eV or more lies 0.08 eV higher.", "Some polarisation reaches 1 per μm at 3.79 eV, and at 3.91 eV all of them do, a spread of 0.12 eV. By axis, it is first reached at 3.79 eV along a, 3.82 eV along b and 3.91 eV along c.", "Up to 11 eV, the mean ε₂, smoothed by 0.1 eV, has peaks of 6.0 at 5.6 eV and 6.5 at 6.8 eV.", "The remaining notes are on the crystal's structure and ground state.", "Learned potentials relaxed some other structures of this formula and put them higher, and DFT didn't calculate them, so one may still be lower."]}, "run_times": {"this_property": ["HSE06 single point with band energies (10 atoms, 16 k-points, bands at 4 k-points): 7 s on 16 vCPUs (AMD EPYC).", "r²SCAN+rVV10 single point with independent-particle optics (10 atoms, 72 k-points, 36-point k-mesh for the optics, 104 bands, k·p interpolation between the k-points): 42 s on 4 vCPUs (AMD EPYC).", "r²SCAN+rVV10 single point with independent-particle optics (10 atoms, 72 k-points, 1 k-point for the optics, 22 empty bands): 42 s on 4 vCPUs (Intel Xeon).", "Together these used 7.5 vCPU-minutes."]}}